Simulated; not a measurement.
{"formula": "Th(SO4)2·9H2O", "space_group": "P2_1/m", "property": "refractive index and optical absorption", "method": {"name": "r²SCAN+rVV10 by independent particles, moved to HSE06's gap, without excitons, local fields, phonons or spin–orbit coupling", "program": "dft", "known_error": "In our tests on three crystals of molecules or rare-gas atoms the refractive index was 6 to 9% too high, partly because their relaxed cells are denser than the measured ones."}, "notes": ["The onsets rest on HSE06's gap, which is too narrow in such crystals, and leave out excitons, which lower a real edge and so take back much of that error, or reverse it. In our two tests, that gap lay 0.3 and 0.4 eV above the measured edge of absorption.", "Coordinates of k are in the reciprocal axes of the conventional cell.", "The remaining notes are on the crystal's structure and ground state.", "In a crystal of molecules, the gap in r²SCAN+rVV10 was typically 35 to 45% narrower than by G₀W₀ in our tests."], "structure": {"cell": {"a": 7.271, "b": 12.293, "c": 7.775, "beta": 100.03}, "sites": [["Th", "2e", 0.2385, 0.25, 0.2135], ["H", "4f", 0.0309, 0.6056, 0.6057], ["H", "4f", -0.001, 0.1198, 0.9051], ["H", "4f", 0.2058, 0.6231, 0.3547], ["H", "4f", 0.169, 0.0576, 0.4596], ["H", "4f", 0.1869, 0.6853, 0.8795], ["H", "4f", 0.1841, 0.0506, 0.9694], ["H", "4f", 0.3031, 0.5986, 0.1996], ["H", "4f", 0.4361, 0.1862, 0.5835], ["H", "4f", 0.4438, 0.1861, 0.9156], ["S", "4f", 0.3843, 0.5309, 0.7433], ["O", "2e", 0.4406, 0.25, 0.5089], ["O", "2e", 0.4516, 0.25, 0.9918], ["O", "2e", 0.891, 0.25, 0.1522], ["O", "4f", 0.1027, 0.1204, 0.4003], ["O", "4f", 0.1164, 0.1161, -0.0053], ["O", "4f", 0.1862, 0.6241, 0.2285], ["O", "4f", 0.2518, 0.5578, 0.5813], ["O", "4f", 0.3011, 0.5593, 0.8975], ["O", "4f", 0.44, 0.0935, 0.2538], ["O", "4f", 0.4291, 0.0863, 0.745]], "relaxed_in": "r²SCAN+rVV10", "starting_structure": "a measured one from the Crystallography Open Database"}, "values": {"refractive_index_at_long_wavelengths": 1.54, "electronic_permittivity": 2.36, "refractive_index_at_589_nm": 1.55, "refractive_index_at_589_nm_by_polarisation": {"at 17° from c": 1.53, "at 27° from a": 1.55, "along b": 1.55}, "birefringence_at_long_wavelengths": 0.022, "birefringence_at_589_nm": 0.022, "abbe_number": 83, "onset_of_direct_absorption_at_1_per_μm_eV": 7.5, "onset_above_band_gap_eV": 0.05, "onset_of_direct_absorption_at_10_per_μm_eV": 7.64, "direct_absorption_at_589_nm_per_μm": 0, "efficiency_of_an_ideal_solar_cell_0.5_μm_thick_by_direct_absorption_percent": 0.0}, "ground_state": {"method": "r²SCAN+rVV10", "program": "dft", "energy_above_hull_meV_per_atom": 0, "magnetic_order": "none"}, "notes_on_the_results": {"notes": ["Every transition is moved up by 1.76 eV, which makes the least direct gap 7.46 eV, as in HSE06. That is also its band gap.", "The transition across r²SCAN+rVV10's least direct gap, at a point near k = (0.39, 0, −0.13), is forbidden or nearly so: its Kane energy 2|p|²/m is under 0.01 eV. The first transition at that point whose mean Kane energy is 1 eV or more lies 2.93 eV higher.", "Some polarisation reaches 1 per μm at 7.50 eV, and at 7.61 eV all of them do, a spread of 0.12 eV. The first polarisation lies perpendicular to the bc plane and the last perpendicular to the ab plane, 82° apart.", "Up to 14 eV, the mean ε₂, smoothed by 0.1 eV, has peaks of 0.88 at 7.8 eV, 0.62 at 8.7 eV and 3.0 at 12.1 eV."]}, "run_times": {"this_property": ["HSE06 single point with band energies (76 atoms, 8 k-points, bands at 6 k-points): 86 s on 32 vCPUs (Intel Xeon).", "r²SCAN+rVV10 single point with independent-particle optics (76 atoms, 36 k-points, 18-point k-mesh for the optics, 351 bands, k·p interpolation between the k-points): 2.3 min on 16 vCPUs (Intel Xeon).", "r²SCAN+rVV10 single point with independent-particle optics (76 atoms, 36 k-points, 1 k-point for the optics, 151 empty bands): 30 s on 16 vCPUs (AMD EPYC).", "Together these used 90 vCPU-minutes."]}}